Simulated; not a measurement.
{"formula": "Ba3PbZr2O9", "space_group": "P-3m1", "property": "spin–orbit splittings at the band edges", "method": {"name": "r²SCAN with spin–orbit coupling", "program": "dft", "known_error": "In our tests on 11 semiconductors with no atom heavier than tellurium, r²SCAN's split-off energies were typically 5% under the measured ones (in Carrier and Wei, arXiv:cond-mat/0403409), while its gaps are usually too narrow, and its spin splittings have had only one test against measurement (Sakano et al., arXiv:1205.3005)."}, "notes": ["The bands, and so the gap, were made self-consistent with spin–orbit coupling, with no atom moved.", "The crystal has an inversion, which with time reversal keeps every level twofold, so no band's spins are split.", "The remaining notes are on the crystal's structure and ground state.", "The gap in r²SCAN is typically 20 to 30% too narrow, by our tests."], "values": {"r²SCAN_gap_without_the_coupling_eV": 3.35, "r²SCAN_gap_with_the_coupling_eV": 3.37, "valence_top_at": "A", "conduction_bottom_at": "K", "valence_spin_splitting_meV": 0, "valence_spin_splitting_coefficient_α_eV_Å": 0, "conduction_spin_splitting_meV": 0, "conduction_spin_splitting_coefficient_α_eV_Å": 0}, "structure": {"cell": {"a": 5.98, "c": 7.326}, "sites": [["Ba", "1a", 0, 0, 0], ["Ba", "2d", "1/3", "2/3", 0.3355], ["Pb", "1b", 0, 0, 0.5], ["Zr", "2d", "1/3", "2/3", 0.8367], ["O", "3e", 0.5, 0, 0], ["O", "6i", 0.1695, 0.8305, 0.6709]], "relaxed_in": "r²SCAN", "starting_structure": "a calculated one from the Alexandria database"}, "ground_state": {"method": "r²SCAN", "program": "dft", "energy_above_hull_meV_per_atom": 0, "magnetic_order": "none"}, "notes_on_the_results": {"notes": ["Without the coupling, neither edge is a threefold level that lies clear of the other bands, so no split-off energy is given."]}, "run_times": {"this_property": ["r²SCAN+SOC single point with band energies (15 atoms, 4×4×4 k-mesh, with a search for the band edges over many further k-points): 15 s on 16 vCPUs (Intel Xeon)."]}}